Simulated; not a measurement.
{"formula": "Ca5Sb3", "space_group": "P6_3/mcm", "property": "surface energy and work function", "of": {"face": "(0 0 0 1)", "termination": "half a plane of Ca, with Ca3Sb3 at 1.74 Å beneath it as cut"}, "method": {"name": "r²SCAN+rVV10 on a slab", "program": "dft", "known_error": "In our r²SCAN tests on four faces of Fe and Ni, work functions were 0.25 to 1.0 eV too low, and Fe's mean surface energy matched measurement; other magnets' are untested."}, "notes": ["The slab was started in the crystal's magnetic order, and no other was tried at the face.", "The surface stress is rough: in our test on one face of a metal, it went from 0.8 to 1.9 N/m with the mesh and the thickness.", "The cut leaves half of one plane on each side, and a face that ends in a whole plane can have very different values.", "The cut breaks 17.1 Ca–Sb (3.28 to 3.68 Å) and 11.4 Ca–Ca (3.47 to 3.84 Å) bonds per nm², for the two new faces together.", "The slab is bare and stoichiometric. A learned potential (PET-OMat) chose its cut and starting positions, from which r²SCAN+rVV10 relaxed it. A reconstruction may have been missed, and no other thickness was tried.", "The values leave out spin–orbit coupling.", "The remaining notes are on the crystal's structure and ground state.", "A real form can lie above another if it is made at high pressure or temperature. DFT can also misrank two forms, as r²SCAN puts rutile above anatase, and hcp Co above bcc.", "r²SCAN+rVV10 can give a metal moments that are too large, or that the real one lacks, and can choose the wrong order."], "caution": "The crystal's structure or ground state is in some doubt; see the notes after the results.", "structure": {"cell": {"a": 9.012, "c": 6.939}, "sites": [["Ca", "4d", "1/3", "2/3", 0], ["Ca", "6g", 0.2519, 0, 0.25], ["Sb", "6g", 0.6114, 0, 0.25]], "relaxed_in": "r²SCAN+rVV10", "starting_structure": "a measured one from the Crystallography Open Database", "slab": {"atoms": 32, "thickness_A": 13.9, "surface_cell": {"a": 9.01, "b": 9.01, "gamma": 120.0}}}, "values": {"surface_energy_J_per_m2": 0.64, "work_function_eV": 2.27, "tensile_surface_stress_averaged_over_directions_N_per_m": 0.1, "outer_atoms_move_out_from_slab_middle_A": {"Ca": -0.14}}, "ground_state": {"method": "r²SCAN+rVV10", "program": "dft", "energy_above_hull_meV_per_atom": 9, "magnetic_order": "ferromagnetic", "kind_of_order_is_decided_in_this_method": false}, "notes_on_the_results": {"notes": ["Another cut of this face gives 0.72 J/m², as the mean of its two sides.", "The remaining notes are on the crystal's structure and ground state.", "The crystal lies 9 meV per atom above another structure of this formula, one from the Materials Project in space group Pnma.", "The magnetic order is undecided, since a rougher run with opposed spins, which are slight within the atomic spheres, ended near or below parallel spins and wasn't followed up.", "The ground state's bands, in r²SCAN+rVV10, touch or overlap only slightly, and that functional can close a real gap."]}, "run_times": {"this_property": ["The learned potential PET-OMat, first guess at the structure, which DFT may not use (16 atoms): 9 s on 4 vCPUs (Intel Xeon).", "The learned potential PET-OMat, screening and relaxations of candidate slabs, 3 runs (at most 96 atoms): from 74 s (1 face) to 2.9 min (12 faces) on 16 vCPUs, summing to 5.6 min.", "r²SCAN+rVV10 relaxation in a fixed cell, 6 runs (32 atoms, spin-polarised, cell with vacuum): from 69 s (16 k-points, 5 steps) to 5.0 min (16 k-points, 6 steps) on 16 vCPUs (AMD EPYC), summing to 16 min.", "r²SCAN+rVV10 single point, 8 runs (spin-polarised): from 27 s (16 atoms, 360 k-points) to 7.4 min (32 atoms, 30 k-points, cell with vacuum) on 16 vCPUs (AMD EPYC), summing to 20 min.", "r²SCAN+rVV10 single point with band energies (32 atoms, 30 k-points, bands at 14 k-points, spin-polarised, cell with vacuum): 5.8 min on 16 vCPUs (AMD EPYC).", "Together these used 13 vCPU-hours.", "These runs were for 5 cuts of its faces together."]}}